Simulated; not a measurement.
{"formula": "Sc6BiSb3As2", "space_group": "C2/m", "property": "Bader charges", "method": {"name": "r²SCAN, with Bader's analysis of the density", "program": "our DFT code", "known_error": "In our tests on over 100 crystals, our DFT code's and VASP's mean charges of an element differed by 0.01 e in the median, and by about 0.3 e at most, in perchlorates, where our DFT code's match a calculation with all the electrons."}, "notes": ["Sites are numbered by element in the order of the structure's list, and are given only where an element's atoms differ by 0.05 e or more.", "A Bader charge is not an oxidation state: in a salt it's usually smaller, and in an alloy it also counts how the atoms share the space.", "Our own script averages the atoms' charges, and gives any maximum of the density on a bond between two like atoms of a non-metal or metalloid to those atoms.", "Electrons between the atoms, as in an electride, count as an atom's unless the density has a maximum there.", "The values leave out spin–orbit coupling."], "structure": {"cell": {"a": 17.773, "b": 4.061, "c": 8.202, "beta": 103.38}, "sites": [["Sc", "4i", 0.1723, 0, 0.5732], ["Sc", "4i", 0.1717, 0, 0.1012], ["Sc", "4i", 0.4918, 0, 0.7405], ["Bi", "2a", 0, 0, 0], ["Sb", "2c", 0, 0, 0.5], ["Sb", "4i", 0.3371, 0, 0.1682], ["As", "4i", 0.3313, 0, 0.6638]], "relaxed_in": "r²SCAN", "starting_structure": "a calculated one from the Alexandria database"}, "values": {"mean_charges_e": {"Sc": 1.61, "Bi": -1.45, "Sb": -1.56, "As": -1.76}, "charges_of_unlike_sites_e": {"Sc1": 1.64, "Sc2": 1.61, "Sc3": 1.57}, "mean_basin_volumes_Å3": {"Sc": 12.0, "Bi": 37.8, "Sb": 37.6, "As": 32.7}}, "ground_state": {"method": "r²SCAN", "program": "our DFT code", "energy_above_hull_meV_per_atom": 32, "magnetic_order": "none"}, "run_times": {"this_property": ["Our DFT code, r²SCAN single point with Bader charges (12 atoms, 288 k-points): 18 s on 16 vCPUs (AMD EPYC)."]}}